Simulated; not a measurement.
{"formula": "BiZrIrO6", "space_group": "P-31c", "property": "Bader charges", "method": {"name": "r²SCAN, with Bader's analysis of the density", "program": "our DFT code", "known_error": "In our tests on over 100 crystals, our DFT code's and VASP's mean charges of an element differed by 0.01 e in the median, and by about 0.3 e at most, in perchlorates, where our DFT code's match a calculation with all the electrons."}, "notes": ["A Bader charge is not an oxidation state: in a salt it's usually smaller, and in an alloy it also counts how the atoms share the space.", "Our own script averages the atoms' charges, and gives any maximum of the density on a bond between two like atoms of a non-metal or metalloid to those atoms.", "Electrons between the atoms, as in an electride, count as an atom's unless the density has a maximum there.", "The values leave out spin–orbit coupling.", "The remaining notes are on the crystal's structure and ground state.", "Without a U, r²SCAN can turn an insulating oxide or halide with moments into a metal.", "The magnetic orders were compared without spin–orbit coupling, which is strong on Ir, and can change which is lowest.", "r²SCAN can give a metal moments that are too large, or that the real one lacks, and can choose the wrong order."], "caution": "The crystal's structure or ground state is in some doubt; see the notes after the results.", "values": {"mean_charges_e": {"Bi": 2.09, "Zr": 2.66, "Ir": 2.0, "O": -1.13}, "mean_basin_volumes_Å3": {"Bi": 17.8, "Zr": 10.2, "Ir": 11.5, "O": 13.7}}, "structure": {"cell": {"a": 5.328, "c": 9.907}, "sites": [["Bi", "2b", 0, 0, 0], ["Zr", "2c", "1/3", "2/3", 0.25], ["Ir", "2d", "2/3", "1/3", 0.25], ["O", "12i", 0.0178, 0.3692, 0.6386]], "relaxed_in": "r²SCAN", "starting_structure": "a calculated one from the Alexandria database"}, "ground_state": {"method": "r²SCAN", "program": "our DFT code", "energy_above_hull_meV_per_atom": 114, "magnetic_order": "ferromagnetic"}, "notes_on_the_results": {"notes": ["The remaining notes are on the crystal's structure and ground state.", "The Ir ions lie on a symmetry axis and, by a rough count from the net moment, may have their d level partly filled. Uniform strains that split it led to no clearly lower state, but no run started from a Jahn–Teller distortion that alternates from ion to ion. So r²SCAN could have missed a gap that needs such a distortion, or an order of the orbitals or charges.", "Spin–orbit coupling takes the ground state's density of states at the Fermi level from 0.27 to 0.18 per eV per atom."]}, "run_times": {"this_property": ["Our DFT code, r²SCAN single point with Bader charges (18 atoms, 600 k-points, spin-polarised): 37 s on 16 vCPUs (Intel Xeon)."]}}